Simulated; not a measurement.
{"formula": "Cs2LiYbI6", "space_group": "Fm-3m", "property": "magnetic ordering temperature, exchange couplings and magnons", "method": {"name": "r²SCAN linear response, with a classical Monte Carlo", "program": "The DFT code and UppASD 6.0.2", "known_error": "Our tests had too few crystals with such spins to give its error, but a weak ferromagnet's temperature can be over ten times too high."}, "notes": ["These values belong to the calculated collinear order, which may well not be the real one, and another order would have others.", "The spins are turned slightly, with all the electrons free to relax, and the energy is mapped on E = −Σ J e·e over pairs of unit vectors, so a positive J favours parallel spins.", "The response is on a k-mesh of 216 points, with 112 empty bands and a smearing of 0.1 eV.", "The Curie–Weiss temperature is much rougher than an ordering temperature, and can have the wrong sign where couplings compete.", "The remaining notes are on the crystal's structure and ground state.", "r²SCAN binds trivalent Yb too weakly, by about 0.6 eV for each Yb atom beyond its usual error, and divalent YbCl₂ by 0.4, in our tests against measurement. It also puts Yb's filled 4f levels too high, which narrows the gap of a compound of divalent Yb or closes it.", "r²SCAN+rVV10 can give a metal moments that are too large, or that the real one lacks, and can choose the wrong order."], "caution": "Some of these results are doubtful; see the notes after them.", "structure": {"cell": {"a": 11.811}, "sites": [["Cs", "8c", 0.25, 0.25, 0.25], ["Li", "4a", 0, 0, 0], ["Yb", "4b", 0.5, 0.5, 0.5], ["I", "24e", 0.2475, 0, 0]], "relaxed_in": "r²SCAN+rVV10", "starting_structure": "a guess, made by putting other elements into another crystal's structure, and relaxing or resizing it with learned potentials"}, "values": {"curie_temperature_K": null}, "ground_state": {"method": "r²SCAN+rVV10", "program": "dft", "energy_above_hull_meV_per_atom": 1, "magnetic_order": "ferromagnetic", "kind_of_order_is_decided_in_this_method": false}, "notes_on_the_results": {"notes": ["Because of the f moments of Yb, none of the figures below is given as a value.", "An oxide or a halide without a gap is often a false metal, whose couplings can be far from the real crystal's.", "In this calculation it is a metal. Its spins are Yb 0.88 μB, with what they induce around them. Spin–orbit coupling is left out, and the functional describes the f moments of Yb badly, so what follows may be far from the truth.", "The chief couplings in meV, each with the first atom's number of such neighbours: Yb–Yb +0.04 (12 at 8.35 Å).", "All of one atom's couplings add up to: Yb +0.44 meV. The model fades them out between 7 and 14 Å, and each sum is of the faded ones, though the chief couplings are given whole. Pairs that the crystal's symmetry relates have different couplings in this order, which no Heisenberg model on a rigid lattice would give. One cause may be that the order strains the cell, so that the pairs' lengths differ from those listed by up to 0.04 Å. The couplings are therefore averaged for all but the magnons, and then add up to: Yb +0.44 meV.", "In the model this order is stable against every small turn, so no spiral, canting or other order lies lower.", "In a classical Monte Carlo (UppASD) it orders at 1.4 K, against 1.7 K in mean field. Moments this small change their size as they turn, which the model leaves out, so the temperatures may be wrong by a factor of two or more. The Curie–Weiss temperature is +1.7 K.", "Magnons, by UppASD's linear spin-wave theory without anisotropy: their band is 1.3 meV wide, and the stiffness D of ħω = Dq² is 12 meV Å², the geometric mean of three principal values that run from 10 to 12. That is an exchange stiffness A of 0.01 pJ/m. But the long waves depend too much on distant couplings for that to be given as a value. The higher magnons would be broadened by the electrons' spin flips. The model holds these small moments at a fixed size, so its magnons may be far off.", "The remaining notes are on the crystal's structure and ground state.", "The magnetic order is undecided, since the lowest states are too close to rank with confidence. The spins lie 8.3 Å or more apart and hardly couple, so they would be paramagnetic at all but the lowest temperatures.", "A distortion to a lower symmetry strains the crystal by up to 1.0%, which is averaged out in the structure that is given.", "With an open 4f shell on Yb, the crystal may really have a gap: in our tests r²SCAN left none in NaYbS₂, to which HSE06 gave 2.2 eV."]}, "run_times": {"this_property": ["r²SCAN single point (10 atoms, 50 k-points, spin-polarised, light settings): 15 s on 4 vCPUs (Intel Xeon).", "r²SCAN single point with exchange couplings (10 atoms, 6×6×6 k-mesh, spin-polarised): 2.8 min on 16 vCPUs (AMD EPYC).", "UppASD, classical Heisenberg Monte Carlo temperature scan with the model's ground state and spin waves (1 spin and 9 couplings per cell, supercells of some thousands of spins): 22 s on 16 vCPUs (AMD EPYC).", "Together these used 52 vCPU-minutes."]}}